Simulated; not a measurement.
{"formula": "AgScS2", "space_group": "R3m", "property": "Bader charges", "method": {"name": "r²SCAN, with Bader's analysis of the density", "program": "our DFT code", "known_error": "In our tests on over 100 crystals, our DFT code's and VASP's mean charges of an element differed by 0.01 e in the median, and by about 0.3 e at most, in perchlorates, where our DFT code's match a calculation with all the electrons."}, "notes": ["A Bader charge is not an oxidation state: in a salt it's usually smaller, and in an alloy it also counts how the atoms share the space.", "Our own script averages the atoms' charges, and gives any maximum of the density on a bond between two like atoms of a non-metal or metalloid to those atoms.", "The remaining notes are on the crystal's structure and ground state.", "r²SCAN puts Cu's and Ag's filled d levels too high, so such a compound's gap is typically 0.6 to 1.1 eV too narrow, and can close."], "caution": "The crystal's structure or ground state is in some doubt; see the notes after the results.", "structure": {"cell": {"a": 3.721, "c": 19.568}, "sites": [["Ag", "3a", 0, 0, 0], ["Sc", "3a", 0, 0, 0.1671], ["S", "3a", 0, 0, 0.574], ["S", "3a", 0, 0, 0.7599]], "relaxed_in": "r²SCAN", "starting_structure": "a calculated one from the Alexandria database"}, "values": {"mean_charges_e": {"Ag": 0.52, "Sc": 1.86, "S": -1.19}, "mean_basin_volumes_Å3": {"Ag": 19.2, "Sc": 10.0, "S": 24.5}}, "ground_state": {"method": "r²SCAN", "program": "our DFT code", "energy_above_hull_meV_per_atom": 39, "magnetic_order": "none"}, "notes_on_the_results": {"notes": ["The remaining notes are on the crystal's structure and ground state.", "The crystal lies 39 meV per atom above another structure of this formula, one from Alexandria in space group C2."]}, "run_times": {"this_property": ["Our DFT code, r²SCAN single point with Bader charges (4 atoms, 500 k-points): 6 s on 4 vCPUs (AMD EPYC)."]}}